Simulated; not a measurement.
{"guest": "Ti", "face": "IrSi(011)", "about": "Ti in place of Ir, from the face inwards. That bears on whether it gathers at the face of a growing film of IrSi, or is buried in it. The face was cut from the crystal with a = 5.56, b = 3.29, c = 6.27 Å, with Si outermost.", "method": "Plane-wave PAW DFT in VASP 6.6.1, with its usual datasets at 450 eV. rev-vdW-DF2 made the structures, from the proposals of the learned potential PET-MAD. RPBE, BEEF-vdW and r²SCAN+rVV10 are single points on those, with all lengths scaled to each one's own lattice. The face is an ideal one, in a small cell with no other defect, and energies are electronic unless they say otherwise. The slab is Ir32Si32, 10.3 Å thick with its lowest 20 atoms held, in a cell of 0.79 nm² by 24.1 Å. Its k-mesh is 3×3 for structures and 4×4 shifted for energies, which are extrapolated from a Gaussian smearing of 0.2 eV, and have a dipole correction. The slab's runs have no spin, and each state was tested for a magnet from one start in rev-vdW-DF2. Against rev-vdW-DF2's, lengths are +0.6% in RPBE, +0.3% in BEEF-vdW, -0.5% in r²SCAN+rVV10. The guest is counted from solid Ti, and the atom that it replaces from solid Ir, which needn't be in equilibrium with this compound.", "search": "One Ir atom was replaced in each of 3 of its planes. At each site, PET-MAD relaxed 32 starts up to 1.5 Å off the site, and DFT the lowest one or two that stayed within 2.4 Å of it and left the other atoms on theirs. Any structure in which whole planes of the film had slid was set aside, even if lower, since these values are for the unfaulted film. The guest may be lower between the atoms, on top of the face, or where a neighbour has filled the site, none of which is sought here, and nor is any barrier.", "known_errors": ["Our check against measurements, mostly quoted ones, had only lone atoms in pure metals, with no halogen and only two on a lattice site. It added the interstitials' zero-point energies. For the deepest H's energy against the enthalpy of solution in the bulk, in 14 cases (H), rev-vdW-DF2 was off by a mean 0.11 eV (24% of their mean size), and by 21% in the changes between them, which met our mark. The first figure is 42% in RPBE, 52% in BEEF-vdW and 23% in r²SCAN+rVV10. For the face's state against the deepest, beside the enthalpy of segregation, in 15 cases (C, S, Si and H), rev-vdW-DF2 was off by a mean 0.29 eV (23% of their mean size), and by 56% in the changes between them, which missed our mark. The first figure is 25% in RPBE, 25% in BEEF-vdW and 30% in r²SCAN+rVV10. Those on a lattice site were off by 0.70 eV (50%) and 0.75 eV (79%), against measurements that we had marked beforehand as weak.", "In random samples, the differences between a case's states and tops moved by a mean 0.01 eV (1% of their mean size) and at most 0.10 eV, in 174 cases, with two more k-points each way in rev-vdW-DF2. Lone atoms' formation energies then moved by a mean 0.01 eV (1% of their mean size) and at most 0.14 eV, in 171 cases. The Bader charges' grid wasn't tested.", "Our DFT code, a second code with its own datasets, differed on the energies between states and tops by a mean 0.02 eV (1% of their mean size) and at most 0.14 eV, in 122 cases, and in r²SCAN+rVV10 by a mean 0.02 eV (1% of their mean size) and at most 0.15 eV, in 122 cases. It didn't repeat the formation energies.", "On lattice sites, a larger slab moved those differences in rev-vdW-DF2 by a mean 0.11 eV (13% of their mean size) and at most 0.53 eV, in 18 cases, and the formation energies by a mean 0.09 eV (5% of their mean size) and at most 0.59 eV, in 20 cases.", "Between the atoms, a larger slab moved those differences in rev-vdW-DF2 by a mean 0.08 eV (4% of their mean size) and at most 0.37 eV, in 9 cases, and the formation energies by a mean 0.05 eV (4% of their mean size) and at most 0.20 eV, in 9 cases.", "With three times the starts, on the same potential, 1 of 119 states and 1 of 15 tops were new or over 0.05 eV lower."], "sites": [{"site_under_the_outermost_atoms_Å": 0.6, "the_guest_lies": "in the site", "formation_energy_eV": {"rev-vdW-DF2": 0.16, "RPBE": 0.35, "BEEF-vdW": 0.34, "r²SCAN+rVV10": 0.22, "range": "0.19 eV, 71% of their mean size", "signs": "agree"}, "energy_over_that_at_3.5_Å_eV": {"rev-vdW-DF2": 0.32, "RPBE": 0.38, "BEEF-vdW": 0.32, "r²SCAN+rVV10": 0.31, "range": "0.07 eV, 21% of their mean size", "signs": "agree"}, "in_rev-vdW-DF2": {"move_off_the_site_Å": 0.48, "height_over_the_clean_face's_outermost_atoms_Å": -0.15, "nearest_neighbours_Å": {"Si": [2.52, 2.59, 2.6, 2.61, 2.77], "Ir": [2.59, 2.91, 3.0]}, "bader_charge_e": 1.26, "largest_move_of_a_film_atom_Å": 0.25, "it_and_its_neighbours_Å": "Ti 0.00 0.00 -0.15; Si 0.95 -2.33 0.04; Ir 2.00 1.57 -0.64; Si -2.47 -0.75 0.08; Si -0.14 2.12 -1.65; Si 2.12 -0.70 -1.49; Si -0.23 -1.37 -2.55; Ir -2.39 1.51 -0.85; Ir -1.29 -2.64 -0.78"}}, {"site_under_the_outermost_atoms_Å": 0.8, "the_guest_lies": "in the site", "formation_energy_eV": {"rev-vdW-DF2": -0.03, "RPBE": 0.17, "BEEF-vdW": 0.2, "r²SCAN+rVV10": 0.04, "range": "0.23 eV, 209% of their mean size", "signs": "too near zero to tell"}, "energy_over_that_at_3.5_Å_eV": {"rev-vdW-DF2": 0.13, "RPBE": 0.2, "BEEF-vdW": 0.18, "r²SCAN+rVV10": 0.13, "range": "0.07 eV, 44% of their mean size", "signs": "agree"}, "in_rev-vdW-DF2": {"move_off_the_site_Å": 0.23, "height_over_the_clean_face's_outermost_atoms_Å": -0.77, "nearest_neighbours_Å": {"Si": [2.52, 2.55, 2.56, 2.64, 2.72], "Ir": [2.68, 2.77, 2.82, 2.83]}, "bader_charge_e": 1.32, "largest_move_of_a_film_atom_Å": 0.32, "it_and_its_neighbours_Å": "Ti 0.00 0.00 -0.77; Si -1.18 2.12 -1.43; Si -2.34 0.57 0.08; Si 2.35 0.49 -1.65; Si 0.02 -2.45 0.21; Ir 1.15 2.42 -0.69; Si -1.32 -1.39 -2.70; Ir -2.11 -1.77 -0.51; Ir 2.21 -1.74 -0.63; Ir 1.00 -0.86 -3.27"}}, {"site_under_the_outermost_atoms_Å": 3.5, "the_guest_lies": "in the site", "formation_energy_eV": {"rev-vdW-DF2": -0.16, "RPBE": -0.03, "BEEF-vdW": 0.02, "r²SCAN+rVV10": -0.09, "range": "0.18 eV, of values near zero", "signs": "too near zero to tell"}, "in_rev-vdW-DF2": {"move_off_the_site_Å": 0.22, "height_over_the_clean_face's_outermost_atoms_Å": -3.3, "nearest_neighbours_Å": {"Si": [2.58, 2.59, 2.59, 2.63, 2.63, 2.65], "Ir": [2.64, 2.7, 2.77, 2.87, 3.14]}, "bader_charge_e": 1.32, "largest_move_of_a_film_atom_Å": 0.26, "it_and_its_neighbours_Å": "Ti 0.00 0.00 -3.30; Si 0.10 2.48 -2.59; Si 2.46 -0.55 -2.70; Si 1.24 0.43 -5.54; Si 1.18 -2.03 -4.48; Si -2.26 -0.50 -4.55; Ir -0.89 0.78 -0.94; Si -0.89 -1.65 -1.42; Ir -1.14 -2.41 -3.70; Ir -2.11 1.77 -3.57; Ir 2.21 1.81 -3.61; Ir 1.33 -1.11 -0.69"}}], "run_times": ["rev-vdW-DF2 single points on a crystal at several volumes in VASP, 3 runs (1 to 8 atoms): 359 to 931 s each on 16 vCPUs (AMD EPYC).", "RPBE single points on a crystal at several volumes in VASP, 3 runs (1 to 8 atoms): 35 to 225 s each on 16 vCPUs (AMD EPYC).", "BEEF-vdW single points on a crystal at several volumes in VASP, 3 runs (1 to 8 atoms): 226 to 875 s each on 16 vCPUs (AMD EPYC, Intel Xeon).", "r²SCAN+rVV10 single points on a crystal at several volumes in VASP, 3 runs (1 to 8 atoms): 80 to 589 s each on 16 vCPUs (AMD EPYC).", "a search with the learned potential PET-MAD, 4 runs (64 atoms): 55 to 88 s each on 16 vCPUs (AMD EPYC).", "rev-vdW-DF2 relaxation of a slab in VASP, with the learned potential PET-MAD choosing the steps, 5 runs (64 atoms): 861 to 1,583 s each on 16 vCPUs (AMD EPYC, Intel Xeon).", "rev-vdW-DF2 single point on a slab in VASP, with Bader's charges by critic2, 4 runs (64 atoms): 504 to 1,388 s each on 16 vCPUs (AMD EPYC, Intel Xeon).", "RPBE, BEEF-vdW and r²SCAN+rVV10 single points on a slab in VASP, 4 runs (64 atoms): 1,729 to 2,528 s each on 16 vCPUs (AMD EPYC, Intel Xeon).", "rev-vdW-DF2 test for spin in VASP, 4 runs (64 atoms): 1,241 to 5,170 s each on 16 vCPUs (AMD EPYC, Intel Xeon)."]}